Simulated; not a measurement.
{"formula": "Ba2TiO4", "space_group": "P2_1/c", "property": "barrier to an ion's migration", "of": {"ion": "Ba", "charge": 2, "mechanism": "vacancy", "path": "the easiest"}, "method": {"name": "HSE06 in a supercell, on paths from nudged elastic bands in the learned potential PET-MAD", "program": "The DFT code, with UPET 0.3.1 and ASE 3.30 for the paths", "known_error": "In our tests on 21 barriers of charged defects in insulators, nearly all of them vacancies, HSE06 missed the measured one by 0.16 eV on average and was too low in 17, where r²SCAN missed by 0.13 eV."}, "notes": ["The barrier is the least energy, above the lowest form of one isolated vacancy, at which the hops that were found join into an endless path. The energy to make the vacancy, its binding to other defects, and zero-point motion are left out.", "The supercell has 56 atoms and repeats every 9.8 Å, with the crystal's lattice held. The vacancy is made by removing Ba²⁺, against a uniform background charge, so no polaron goes with it. The lattice is r²SCAN's, and HSE06's own could give another barrier. The potential has no notion of charge, so its own energies may be those of another charge.", "The potential's own figures and the size corrections come from structures that the learned potential PET-MAD relaxed and DFT didn't. The potential was trained on r²SCAN, and has no notion of charge.", "Each energy has its own size correction, for the strain between the defect and its periodic copies, which the potential finds in a cell of 224 atoms. By a sum over point charges, the charge's interaction with its copies makes the barrier too high by about 0.8 eV divided by the static permittivity, which wasn't calculated.", "HSE06 samples the supercell's whole zone with one special k-point.", "An element's sites are numbered in the order in which the structure lists them.", "The search follows a limited number of forms and hops, and can miss a lower path.", "Fixed settings of the search for hops, unless a run says otherwise: BFGS relaxes the defect's forms to 0.015 eV/Å or for 150 steps, whichever comes first. Each hop is first relaxed halfway along, in up to 5 of the roomiest ways past the atoms in between. Only hops that may bear on a barrier, and a few more, get a band, by one of those ways. Another way gets one only if its middle lies below that band's top, so a lower way can be missed. A band starts with 5 to 9 images between its ends, and has springs of 1 eV/Å² and the improved tangent. FIRE moves it to 0.3 eV/Å or for 25 steps, and then, with its top image climbing and looser limits for the others, to 0.04 eV/Å or for 80 steps. A band that passes a resting place is split there. A top image that hasn't settled is then moved on its own, by BFGS. A hop is given up if its ends relax to other places, if over 0.12 eV/Å is left on its top image, or if an atom jumps over 2.2 Å between images. In a larger cell BFGS relaxes each form and saddle to 0.01 eV/Å or for 110 steps, with a saddle kept from moving along its unstable mode, or along its band if none is found. It counts as lost there if its fastest atom's distance to one of its 4 nearest neighbours changes by over 0.3 Å. Any band still running 120 minutes into the search is stopped, and so is any relaxation at 180 minutes.", "Fixed settings of the denser bands in PET-MAD: up to 12 hops that still have no saddle, and may decide the easiest path or the barrier that was asked for, get such bands from two starts, and keep the lower. Those have 7 to 35 images between their ends, whatever number the run has set, and springs of 5 eV/Å². FIRE moves them whole for up to 250 steps, and only then do their top images climb, by BFGS. They are given up 220 minutes into the search, and in this potential the search's other two limits on time are 180 minutes longer than usual.", "Fixed settings of DFT's correction of a hop: it takes up to 10 quasi-Newton steps, which start from the potential's force constants and move no atom over 0.2 Å. They end once the next is predicted to change the energy by under 0.02 eV, or 0.06 after the last that is allowed, and that change is added. A saddle whose first forces reach 0.15 eV/Å (rms) is also tested by a step off it, if any step is left. HSE06 takes its own such steps after the semilocal functional's, from that one's geometry and force constants wherever it has settled the cell.", "The remaining notes are on the crystal's structure and ground state.", "In a wide-gap oxide of Ti, V, Nb, Ta, Mo or W, the gap in r²SCAN is typically 0 to 15% below the measured edge of absorption, by our tests."], "structure": {"cell": {"a": 6.148, "b": 7.682, "c": 11.873, "beta": 117.45}, "sites": [["Ba", "4e", 0.0251, -0.0011, 0.3007], ["Ba", "4e", 0.3069, 0.1594, 0.0743], ["Ti", "4e", 0.3434, 0.72, 0.0828], ["O", "4e", 0.1424, 0.6755, 0.6375], ["O", "4e", 0.2591, 0.6813, 0.4281], ["O", "4e", 0.2791, 0.0091, 0.5655], ["O", "4e", 0.3336, 0.2397, 0.8116]], "relaxed_in": "r²SCAN", "starting_structure": "a measured one from the Crystallography Open Database"}, "values": {"barrier_eV": 1.5, "path_crosses_the_crystal": "in the bc plane", "hops_calculated_in_DFT": [{"between": "Ba2 and Ba1", "length_Å": 3.91, "saddle_above_the_lowest_form_eV": 1.34}, {"between": "Ba2 and Ba1", "length_Å": 4.5, "saddle_above_the_lowest_form_eV": 1.39}, {"between": "Ba2 and Ba1", "length_Å": 4.0, "saddle_above_the_lowest_form_eV": 1.5}, {"between": "Ba2 and Ba1", "length_Å": 3.99, "saddle_above_the_lowest_form_eV": 1.52}, {"between": "Ba2 and Ba1", "length_Å": 4.16, "saddle_above_the_lowest_form_eV": 1.55}, {"between": "Ba2 and Ba2", "length_Å": 4.15, "saddle_above_the_lowest_form_eV": 1.76}], "neighbours_of_the_moving_ion": {"at_the_limiting_saddle": "4 O at 2.44 to 2.78 Å and 3 Ti at 3.34 to 3.67 Å", "nearest_other_atom_there": "O at 3.47 Å", "nearest_O_there_had_they_not_moved": "1.86 to 3.28 Å", "nearest_O_when_it_is_on_its_lattice_site": "8 at 2.70 to 2.96 Å"}, "size_correction_in_the_barrier_eV": -0.02, "by_the_learned_potential_alone": {"barrier_eV": 1.59, "energies_along_the_limiting_hop_without_size_correction_eV": [0.0, 0.19, 0.63, 1.29, 1.62, 1.44, 1.16, 0.93, 0.81], "limiting_hop_bows_by_Å": 0.2}}, "ground_state": {"method": "r²SCAN", "program": "dft", "energy_above_hull_meV_per_atom": 0, "magnetic_order": "none"}, "notes_on_the_results": {"notes": ["As the potential relaxes it, without DFT, the vacancy is lowest at Ba2. It is 0.81 eV higher at Ba1.", "For comparison, r²SCAN by the DFT code puts the limiting saddle 1.62 eV above the same form of the vacancy, with the same correction for the cell's size, where HSE06 has 1.50. r²SCAN's forces were already small for the vacancy, which it left as the potential had relaxed it.", "On the vacancy as the potential had relaxed it, HSE06 found forces of 0.23 eV/Å (rms), and took 1 step, which moved atoms by up to 0.09 Å. On the saddle as r²SCAN had relaxed it, HSE06 found forces of 0.23 eV/Å (rms), and took 1 step, which moved atoms by up to 0.10 Å.", "Of 14 candidate hops, the potential has a finished band for 8. The search dropped 4 of the 14 beforehand, for lying over about 5 eV halfway or for sliding to another resting place. With no correction for the cell's size, it has the limiting hop's top at 1.62 eV. The lowest hops that this calculation left to the potential are one from Ba2 to Ba1, of 4.13 Å, with its top at 2.22 eV; one from Ba2 to Ba2, of 4.31 Å, at 2.54 eV. Those with no finished band include one from Ba1 to Ba1, of 3.99 Å, whose roughly relaxed middle lies at 3.02 eV.", "HSE06's barrier was sought only for the easiest path. In the semilocal functional, the easiest path takes 1.62 eV, and joining hops into one network in all three directions takes 1.64 eV, by a calculation that rests partly on structures which only the potential relaxed.", "In the supercell the potential has 1.62 eV for the saddle that limits its own easiest path, and on the same structures, with no atom moved, a second potential, PET-OMat, has 1.56 eV."]}, "run_times": {"this_property": ["HSE06 single point, 21 runs: from 20 s (28 atoms, 8 k-points) to 42 s (55 atoms, 1 k-point, charged cell) on 16 vCPUs, summing to 11 min.", "r²SCAN single point, 14 runs: from 12 s (28 atoms, 8 k-points) to 22 s (55 atoms, 1 k-point, charged cell) on 4 vCPUs (AMD EPYC), summing to 4.3 min.", "The learned potential PET-MAD, relaxations and nudged elastic bands for a vacancy's hops, then single points of the smaller cell in PET-OMat (55 atoms, at least 8 paths, minima and saddles relaxed again with 223 atoms): 8.0 min on 16 vCPUs (AMD EPYC).", "The learned potential PET-MAD, finite-difference Hessian to precondition DFT's steps, 7 runs (55 atoms): 43 to 54 s each on 4 vCPUs (AMD EPYC), summing to 5.6 min.", "Together these used 5.6 vCPU-hours."]}}